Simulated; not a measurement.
{"formula": "SrAu2P4", "space_group": "Fddd", "property": "Bader charges", "method": {"name": "r²SCAN, with Bader's analysis of the density", "program": "our DFT code", "known_error": "In our tests on over 100 crystals, our DFT code's and VASP's mean charges of an element differed by 0.01 e in the median, and by about 0.3 e at most, in perchlorates, where our DFT code's match a calculation with all the electrons."}, "notes": ["A Bader charge is not an oxidation state: in a salt it's usually smaller, and in an alloy it also counts how the atoms share the space.", "Our own script averages the atoms' charges, and gives any maximum of the density on a bond between two like atoms of a non-metal or metalloid to those atoms.", "The values leave out spin–orbit coupling."], "caution": "The crystal's structure or ground state is in some doubt; see the notes after the results.", "structure": {"origin_choice": 2, "cell": {"a": 6.182, "b": 9.184, "c": 21.999}, "sites": [["Sr", "8a", 0.125, 0.125, 0.125], ["Au", "16g", 0.125, 0.125, 0.2949], ["P", "32h", 0.0551, 0.014, 0.5476]], "relaxed_in": "r²SCAN", "starting_structure": "a calculated one, made by putting other elements into a structure from the Materials Project or the Crystallography Open Database and relaxing it with the learned potential PET-OMat"}, "values": {"mean_charges_e": {"Sr": 1.55, "Au": -0.37, "P": -0.2}, "mean_basin_volumes_Å3": {"Sr": 19.9, "Au": 27.1, "P": 20.5}}, "ground_state": {"method": "r²SCAN", "program": "our DFT code", "energy_above_hull_meV_per_atom": 22, "magnetic_order": "none"}, "notes_on_the_results": {"notes": ["The remaining notes are on the crystal's structure and ground state.", "In r²SCAN, a gap as narrow as this crystal's is often half the real one, or less."]}, "run_times": {"this_property": ["Our DFT code, r²SCAN single point with Bader charges (14 atoms, 135 k-points): 25 s on 4 vCPUs (AMD EPYC)."]}}